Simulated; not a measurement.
{"property": "formation energy and charge levels of a defect in a 2D semiconductor or insulator", "host": "monolayer WS₂ (2H) under 4% biaxial tension", "formula": "WS2", "defect": "an adatom of Bi", "symbol": "Bi_ad", "series": ["Adatoms on monolayer WS₂ under 4% biaxial tension, with what is put in changing", "Bi_ad in monolayer WS₂, with the biaxial strain changing"], "method": "Plane-wave PAW DFT in our DFT code, on a free-standing monolayer that repeats only in its plane, with no symmetry and no vibrations. r²SCAN+rVV10 made 94 rough relaxations in a cell of 48 sites at one k-point, from different sites, remade bonds, random moves and net spins, and from the lowest neutral shapes among 120 relaxations in a learned potential. The search had no starts from the learned potential PET-MAD. In 3,051 other cases its starts gave a neutral form over 0.1 eV (4% of a typical gap) below the other first starts' in 1.0%, and such a form of another defect in 2.4%. That test covered only neutral states. r²SCAN+rVV10 relaxed the lowest few at each charge in the main cell of 108 sites at Γ, and HSE06, which has no dispersion here, relaxed the lowest few of those, and each charge's shape at the next. r²SCAN+rVV10 also tried HSE06's lowest. rev-vdW-DF2 relaxed only r²SCAN+rVV10's lowest, or failing that HSE06's. Each of these three functionals has its own lattice, which is strained and held. Forces were brought under 0.025 eV/Å. The charges from −2 to +2 were tried. The screened hybrid is a single point on HSE06's structure. It is r²SCAN with a share of exact exchange that follows the sheet's calculated screening, from 6% at short range to 100% at long range. Spin–orbit coupling is only in the values that name it, which are single points with any moment along the normal. Each listed charge's lowest state in the main cell was tested by our DFT code's search for lower electronic states. A charged cell is corrected to a lone defect by our own form of the dielectric-slab correction (after Komsa and others, Phys. Rev. X 4, 031044), with r²SCAN+rVV10's static polarisabilities and the far atoms' potentials.", "lab_check_and_known_error": "This kind missed its lab check for levels, sites and ionisation energies, and passed it for the type of doping. The levels were measured by tunnelling in Mo and W dichalcogenides on substrates, while these sheets are free, and are themselves uncertain by 0.1 to 0.35 eV. With spin–orbit shifts added, HSE06's one-electron levels missed 21 measured depths by 0.30 eV on average (14% of the gap, against a mark of 10%), mostly by being shallower, and ordered 87% of clearly different pairs rightly. Its charge transition levels missed 12 by 0.29 eV (15%), the screened hybrid's by 0.27 (14%), and both ordered only 55% rightly. HSE06 had the measured type of doping in 24 of 26 cases, and the site, shape or spin in 10 of 14, some of them measured on thicker crystals, and two hosts' ionisation energies missed by 3% on average. Before doubtful measurements were set aside those were 25 of 29, 10 of 15 and, for three hosts, 6%. No formation energy was checked against a measurement. In r²SCAN+rVV10, and mostly in Mo and W dichalcogenides, a cell about twice as large moved formation energies and levels by 0.02 eV on average (under 1% of the mean energy or gap), though a shallow carrier's can move by 0.2. In that functional VASP repeated 49 formation energies to 0.02 eV on average (0.7% of their mean size), and 99 levels to under 0.01 eV (0.3% of the gap). In 59 cases from across this kind, a search with three times the starts found an HSE06 state that was over 0.1 eV lower (4% of a typical gap) at 10 of 195 charges, by up to 0.85 eV, though at none in a Mo or W dichalcogenide.", "definitions": "A defect counts as named while its guests stay near their sites and no other atom leaves its own by most of a bond. Other defects of the same atoms, such as swaps, weren't searched in full. Charge transition levels are thermodynamic, between the lowest shapes and spins found at each charge, and include the weakly screened energy of charging a sheet in vacuum. Of the band gaps, only the screened hybrid's and G₀W₀'s have that energy too, so a level just beyond another method's edge (a negative depth) can be inside a free sheet's gap. The screened hybrid's depths can be a few tenths of an eV too large, as its gap is mostly wider than G₀W₀'s and lacks spin–orbit coupling. A substrate or a dielectric would narrow the gap, and make donors and acceptors shallower. A carrier spreads over the cell if its mean weight on the outer half of the atoms is over 60% of that on all. A charge that is only such a carrier isn't counted, and a method that doesn't hold a charge has no value for its levels. A defect that is positive at mid-gap acts as a donor, and one that is negative as an acceptor, while a neutral one may still be a deep trap. There two charges are given where a level lies within 0.1 eV, and a neutral defect's spread carrier counts as given up. The screening length is 2π times the in-plane polarisability. One-electron levels are Kohn–Sham eigenvalues above that method's valence band, aligned by the far atoms with no charge correction. They're among the ten bands on either side of the last filled one, less those that spread over the cell. Without spin or spin–orbit coupling each holds two electrons. HSE06's solid reservoirs have r²SCAN+rVV10's cells, which are scaled to its own minimum unless they hold layers, chains or molecules. In a limit that is rich in one of the host's elements, the monolayer sets the other's, and no further compound is considered. A method in which the monolayer is unstable against its elements has no such limits. Heights count from the bent sheet, and nearest atoms are in Å from the defect's middle, with z along the normal. Moments are Hirshfeld's. A small v is a vacancy.", "notes": ["Bi_ad(+1) ended with other moments in r²SCAN+rVV10 with spin–orbit coupling than it started with.", "Bi_ad(0) is counted, in r²SCAN+rVV10 and the runs that start from it, with another shape. There: One Bi lies 3.07 Å beyond the sheet's outer plane of atoms, in a hollow, with 3 S at 3.60 (×2) and 3.62 Å. No covalent bond's length joins the Bi to the sheet.", "At the charge +2, HSE06 didn't hold a further hole at the defect.", "At the charge -1, r²SCAN+rVV10 didn't hold a further electron at the defect.", "At the charge -2, r²SCAN+rVV10 didn't hold a further electron at the defect."], "host_values": {"lattice_constants_Å": {"HSE06": [3.285], "r²SCAN+rVV10": [3.297], "rev-vdW-DF2": [3.3]}, "bonds_in_HSE06_Å": {"W–S": [2.43]}, "band_gap_eV": {"HSE06": 1.38, "screened hybrid": 1.91, "r²SCAN+rVV10": 1.02, "rev-vdW-DF2": 1.01, "r²SCAN+rVV10 with spin–orbit coupling": 0.99}, "valence_band_from_the_vacuum_eV": {"HSE06": -5.89, "screened hybrid": -6.17, "r²SCAN+rVV10": -5.69, "rev-vdW-DF2": -5.74, "r²SCAN+rVV10 with spin–orbit coupling": -5.67}, "static_screening_length_in_r²SCAN+rVV10_Å": 41.2, "formation_energy_eV_per_formula_unit": {"HSE06": -2.58, "r²SCAN+rVV10": -2.39, "rev-vdW-DF2": -2.34}}, "formation_energy_when_neutral_eV": {"caution": "Some of these results are doubtful; see the notes after them.", "from solid Bi (R-3m)": {"HSE06": 2.25, "r²SCAN+rVV10": 2.27, "rev-vdW-DF2": 2.44}, "notes_on_the_results": {"caution": ["At the charge 0, r²SCAN+rVV10 has another shape or spin than HSE06, and rev-vdW-DF2 starts from that."]}}, "energy_released_as_the_free_neutral_atom_joins_the_sheet_eV": {"HSE06": 0.04, "r²SCAN+rVV10": 0.28, "rev-vdW-DF2": 0.34}, "charge_with_the_Fermi_level_at_mid_gap": {"HSE06": "0", "screened hybrid": "0", "r²SCAN+rVV10": "0", "rev-vdW-DF2": "0"}, "charges_stable_within_the_gap": {"HSE06": [1, 0], "screened hybrid": [1, 0]}, "charge_transition_levels": [{"transition": "(+1/0)", "caution": "Some of these results are doubtful; see the notes after them.", "from_the_vacuum_eV": {"HSE06": -5.51, "screened hybrid": -5.54, "r²SCAN+rVV10": -5.48, "rev-vdW-DF2": -5.48, "r²SCAN+rVV10 with spin–orbit coupling": -5.48}, "above_the_valence_band_eV": {"HSE06": 0.37, "screened hybrid": 0.63, "r²SCAN+rVV10": 0.21, "rev-vdW-DF2": 0.26, "r²SCAN+rVV10 with spin–orbit coupling": 0.19}, "below_the_conduction_band_eV": {"HSE06": 1.0, "screened hybrid": 1.28, "r²SCAN+rVV10": 0.81, "rev-vdW-DF2": 0.75, "r²SCAN+rVV10 with spin–orbit coupling": 0.79}, "notes_on_the_results": {"caution": ["At the charge 0, r²SCAN+rVV10 has another shape or spin than HSE06, and rev-vdW-DF2 starts from that."]}}], "agreement_of_the_methods": "HSE06, r²SCAN+rVV10 and rev-vdW-DF2 agree on the sign of the formation energy from the elements, and span 0.19 eV, or 8% of the largest. HSE06, screened hybrid, r²SCAN+rVV10 and rev-vdW-DF2 agree on its charge at mid-gap. From the vacuum, the 4 functionals' (+1/0) levels span 0.06 eV, or 4% of HSE06's gap.", "states": [{"charge": 1, "method": "HSE06", "net_spin_μB": 2, "structure": "One Bi lies 2.55 Å beyond the sheet's outer plane of atoms, in line with a site of S along the normal, with 1 S at 2.60 Å.", "largest_moments_μB": ["Bi 1.80"], "Bader_charges_e": ["Bi +0.66"], "one_electron_levels_in_the_gap_eV": {"HSE06": ["1.14 (×2): down, empty, 74% on Bi, 16% on S, 10% on W"], "r²SCAN+rVV10 with spin–orbit coupling": ["0.32 (×2): empty"]}, "charge_correction_eV": 0.94, "nearest_atoms": ["Bi 0.00 0.00 4.07", "S 0.02 0.00 1.47", "S -3.29 0.00 1.53", "S -1.64 -2.86 1.53", "S -1.64 2.86 1.53", "S 1.67 -2.86 1.53", "S 1.67 2.86 1.53", "S 3.32 0.00 1.53"]}, {"charge": 0, "method": "HSE06", "net_spin_μB": 3, "structure": "One Bi lies 3.50 Å beyond the sheet's outer plane of atoms, in a hollow, with 3 S at 3.98 Å. No covalent bond's length joins the Bi to the sheet.", "largest_moments_μB": ["Bi 2.82"], "Bader_charges_e": ["Bi +0.05"], "one_electron_levels_in_the_gap_eV": {"HSE06": ["0.06 (×2): up, filled, 95% on Bi", "0.25: up, filled, 70% on Bi, 16% on S, 14% on W"], "r²SCAN+rVV10 with spin–orbit coupling": ["0.13: filled", "0.89: filled"]}, "nearest_atoms": ["Bi 0.00 0.00 5.02", "S 1.64 0.95 1.52", "S -1.64 0.95 1.52", "S 0.00 -1.90 1.52", "S 0.00 3.79 1.52", "S -3.28 -1.90 1.52", "S 3.29 -1.90 1.52"], "next_states_found": [{"higher_by_eV": {"HSE06": 0.39}, "net_spin_μB": 1, "structure": "One Bi lies 2.52 Å beyond the sheet's outer plane of atoms, in line with a site of S along the normal, with 1 S at 2.54 Å."}]}], "lowest_neutral_shapes_of_the_search": [{"method": "r²SCAN+rVV10, roughly, in the small cell", "above_the_lowest_eV": 0.0, "net_spin_μB": 3, "structure": "One Bi lies 3.06 Å beyond the sheet's outer plane of atoms, in a hollow, with 3 S at 3.61 Å. No covalent bond's length joins the Bi to the sheet."}, {"method": "r²SCAN+rVV10, roughly, in the small cell", "above_the_lowest_eV": 0.3, "net_spin_μB": 1, "structure": "One Bi lies 2.50 Å beyond the sheet's outer plane of atoms, in line with a site of S along the normal, with 1 S at 2.53 Å."}, {"method": "r²SCAN+rVV10, roughly, in the small cell", "above_the_lowest_eV": 0.48, "net_spin_μB": 1, "structure": "One Bi lies 2.80 Å beyond the sheet's outer plane of atoms, in a hollow, with 3 S at 3.35 and 3.38 (×2) Å."}], "run_times": ["r²SCAN+rVV10 single point in our DFT code (48 atoms): 14 s on 4 vCPUs (AMD EPYC).", "r²SCAN+rVV10 rough relaxations of the search, up to eight in turn, in our DFT code, 19 runs (49 atoms): 55 to 9,355 s each on 4 vCPUs (AMD EPYC 9755).", "relaxations with a learned potential, and not DFT (49 atoms): 3 s on one shared H100.", "r²SCAN+rVV10 single point in our DFT code, 4 runs (108 to 109 atoms): 31 to 163 s each on 16 vCPUs (AMD EPYC, AMD EPYC 9755, Intel Xeon).", "r²SCAN+rVV10 relaxation in our DFT code, 9 runs (109 atoms): 110 to 695 s each on 16 vCPUs (AMD EPYC 9755).", "HSE06 single point in our DFT code (108 atoms): 100 s on 16 vCPUs (AMD EPYC).", "HSE06 relaxation in our DFT code, 6 runs (109 atoms): 16 to 38 s each on one H100.", "HSE06 search for a lower electronic state in our DFT code, 2 runs (109 atoms): 26 to 34 s each on one H100.", "r²SCAN+rVV10 search for a lower electronic state in our DFT code, 2 runs (109 atoms): 282 to 339 s each on 16 vCPUs (AMD EPYC 9755).", "screened hybrid single point in our DFT code (108 atoms): 735 s on 16 vCPUs (AMD EPYC).", "screened hybrid single point with a search for a lower electronic state in our DFT code, 2 runs (109 atoms): 67 to 82 s each on one H100.", "rev-vdW-DF2 single point in our DFT code (108 atoms): 43 s on 16 vCPUs (Intel Xeon).", "rev-vdW-DF2 relaxation with a search for a lower electronic state in our DFT code, 2 runs (109 atoms): 210 to 238 s each on 16 vCPUs (AMD EPYC 9755).", "r²SCAN+rVV10 spin–orbit single point in our DFT code (108 atoms): 14 s on one H100.", "r²SCAN+rVV10 spin–orbit single point with a search for a lower electronic state in our DFT code, 2 runs (109 atoms): 26 to 93 s each on one H100."]}